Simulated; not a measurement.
{"material": "amorphous Ge₈Se₇₂Te₂₀", "nominal_atomic_percent": {"Ge": 8.0, "Se": 72.0, "Te": 20.0}, "how_its_cells_were_made": "A learned potential (a NEP) cooled 6 melts of about 100 atoms (starting temperature 1200 K) at 0.7 K/ps, under 0.3 GPa, and another, PET-MAD, annealed them. VASP, in r²SCAN+rVV10 without spin, then relaxed each glass's atoms and volume at 0 K. The melts were cooled under a load, which was chosen to bring six trial glasses near their measured densities. So fast a quench leaves more disorder than a real glass has, and the composition may really crystallise or unmix.", "cell": "Number 5 of 6. One cell's values scatter about the glass's.", "atoms_in_the_cell": {"Ge": 8, "Se": 72, "Te": 20}, "structure": {"method": "A learned potential's quench, last relaxed in r²SCAN+rVV10 by our DFT code.", "cubic_cell_side_angstrom": 14.787, "positions_angstrom": {"Ge": [[3.88, 4.54, 2.3], [7.76, 11.38, 13.51], [6.83, 5.69, 0.16], [9.97, 4.79, 3.67], [8.45, 9.78, 9.99], [3.35, 10.38, 3.3], [7.57, 3.95, 5.52], [1.97, 9.71, 0.62]], "Se": [[13.69, 12.28, 6.01], [14.5, 9.85, 14.57], [8.35, 3.06, 3.44], [13.1, 9.36, 1.63], [0.9, 11.96, 12.02], [13.51, 4.44, 8.14], [10.43, 11.06, 10.63], [13.11, 8.53, 9.96], [0.41, 11.56, 9.74], [9.25, 5.67, 5.77], [7.42, 9.79, 7.82], [4.47, 5.87, 11.24], [6.51, 1.66, 0.07], [2.47, 1.68, 11.05], [4.54, 6.12, 3.95], [2.0, 8.27, 10.13], [4.64, 2.48, 3.3], [6.7, 7.67, 13.59], [12.77, 3.68, 1.71], [1.59, 2.37, 14.66], [6.76, 10.47, 11.51], [11.62, 9.38, 11.69], [5.2, 0.46, 8.57], [1.02, 1.08, 1.78], [8.64, 13.61, 13.43], [5.26, 4.62, 5.64], [10.6, 3.72, 0.41], [9.63, 1.97, 10.6], [7.41, 6.44, 2.37], [4.31, 7.85, 9.94], [4.5, 5.07, 0.09], [9.17, 13.77, 8.45], [12.05, 9.07, 7.97], [12.53, 6.62, 13.77], [2.7, 11.81, 1.5], [2.49, 11.35, 5.27], [6.22, 11.78, 7.4], [9.27, 7.59, 9.33], [0.89, 3.59, 4.03], [11.24, 0.07, 8.34], [8.12, 4.1, 13.84], [12.47, 12.01, 3.98], [5.28, 13.67, 3.07], [9.82, 6.53, 2.02], [12.88, 1.67, 12.77], [9.02, 8.07, 13.2], [2.32, 8.36, 2.53], [8.86, 12.24, 5.48], [8.67, 14.32, 4.44], [9.48, 10.01, 14.46], [13.6, 0.39, 1.66], [6.4, 14.77, 4.81], [14.73, 7.07, 13.02], [3.36, 1.16, 7.18], [9.0, 10.66, 3.73], [13.54, 6.73, 4.77], [14.49, 0.48, 7.99], [0.86, 6.28, 9.46], [11.08, 1.91, 6.93], [14.44, 8.94, 4.98], [6.67, 0.14, 13.11], [1.51, 4.75, 2.09], [7.36, 2.57, 7.36], [5.8, 11.47, 0.03], [3.1, 11.32, 12.6], [8.0, 0.46, 10.04], [12.12, 3.82, 3.98], [3.12, 9.11, 13.41], [12.0, 4.48, 9.95], [4.7, 13.73, 10.29], [5.66, 10.23, 3.74], [0.51, 8.87, 7.19]], "Te": [[12.67, 14.23, 11.57], [6.25, 9.28, 1.4], [4.19, 11.55, 8.92], [9.89, 3.65, 8.58], [0.27, 2.49, 9.55], [0.86, 5.06, 11.75], [12.03, 12.63, 13.71], [3.01, 9.28, 6.63], [11.34, 9.78, 4.35], [0.74, 5.41, 5.8], [13.06, 6.72, 1.5], [8.5, 5.73, 10.92], [10.7, 1.42, 14.14], [14.15, 12.82, 0.61], [1.7, 0.34, 13.02], [12.04, 11.69, 7.83], [4.43, 0.73, 1.41], [2.62, 3.39, 8.07], [6.17, 4.67, 9.82], [1.5, 13.45, 8.43]]}}, "density": {"method": "The volume that VASP's r²SCAN+rVV10 gave after the learned potential's quench.", "known_error": "It was about 4% under the measured density in 32 chalcogenide glasses and films.", "g_per_cm3": 4.53}, "thermal_conductivity": {"method": "Calculated by the harmonic theory of Allen and Feldman, in r²SCAN+rVV10 without spin, by our plane-wave PAW DFT code. That relaxed the cell's atoms again at its volume, to 0.003 eV/Å, and found its force constants by perturbation theory, at 300 eV and Γ. They were interpolated to 4×4×4 wavevectors, with the long-ranged forces of the Born charges. A mode's diffusivity sums its couplings to the others by the heat flux, and we gave that sum's delta function a Gaussian's standard deviation of 0.34 meV, which is four spacings of the lower half of the modes. The modes have Bose–Einstein statistics, and the structure is frozen at every temperature. Anharmonicity, the long free paths of sound waves, any electrons' heat and a film's interfaces are left out.", "known_error": "It usually reads low, and it failed its check on changes. For about 35 chalcogenide glasses and films at room temperature, it gave a median of about 0.75 of the measured value, and 0.6 to 1.15 for eight in ten. Most bulk selenides read about 0.7, as did Ge₂Sb₂Te₅, the best-measured film, while one laboratory's films and two Te-rich glasses mostly read high. It followed the changes among bulk Ge–Ga–Se glasses, but among like tellurides it did worse than assuming none. Other temperatures are unchecked, and many such glasses soften or crystallise below 600 K.", "at_300_k_w_per_m_k": 0.13, "along_x_y_and_z_at_300_k_w_per_m_k": [0.138, 0.121, 0.13], "by_temperature_w_per_m_k": {"100 K": 0.122, "150 K": 0.126, "200 K": 0.128, "250 K": 0.129, "300 K": 0.13, "400 K": 0.13, "500 K": 0.131, "600 K": 0.131}}, "dielectric_response": {"method": "Perturbation theory in r²SCAN+rVV10 by our DFT code, on one shifted k-point, with the ions' part from the harmonic modes at Γ. One soft mode can dominate that part in a cell.", "known_error": "These weren't checked against measurements, and defect levels in a quenched cell's gap can inflate them. In 99 chalcogenide cells the electronic constant was a median 6% above that of a method in VASP, and the static one 9%. In this cell, the program warned that the k-points may be too few for this response.", "electronic_dielectric_constant": 9.25, "static_dielectric_constant": 15.6, "mean_born_charges_e": {"Ge": 2.5, "Se": -0.53, "Te": 0.92}}, "run_times": ["r²SCAN+rVV10 relaxation, perturbation theory with a field and Allen–Feldman sums in our DFT code (100 atoms): 2,775 s on 16 vCPUs (AMD EPYC)."]}